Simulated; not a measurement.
{"formula": "Zr6Zn5Ga", "space_group": "Immm", "property": "surface energy and work function", "of": {"face": "(0 0 1)", "terminations": ["Zr2Zn2, with Zr2Zn2 at 2.32 Å beneath it as cut", "Zr2ZnGa, with Zr2Zn2 at 2.36 Å beneath it as cut"]}, "method": {"name": "r²SCAN on a slab", "program": "dft", "known_error": "In our r²SCAN tests, work functions were 0.2 eV too low on average and up to 0.7 (37 faces of 16 crystals), and five elements' mean surface energies within 21% of measurement; compounds' are untested."}, "notes": ["The surface stress is rough: in our test on one face of a metal, it went from 0.8 to 1.9 N/m with the mesh and the thickness.", "The cut breaks 19.1 Zr–Zn (2.88 to 2.92 Å), 12.7 Zr–Zr (3.32 Å), 6.4 Zn–Zn (3.32 Å) and 6.4 Zr–Ga (2.88 Å) bonds per nm², for the two new faces together.", "The slab's two sides differ, so its energy and stress are their means, and any pair of numbers is in the order of the terminations.", "The slab is bare and stoichiometric. A learned potential (PET-OMat) chose its cut and starting positions, from which r²SCAN relaxed it, with its middle held. A reconstruction may have been missed, and no other thickness was tried."], "structure": {"cell": {"a": 4.694, "b": 6.688, "c": 14.083}, "sites": [["Zr", "4g", 0, 0.2491, 0], ["Zr", "8l", 0, 0.2504, 0.3334], ["Zn", "2b", 0, 0.5, 0.5], ["Zn", "4i", 0, 0, 0.1671], ["Zn", "4j", 0.5, 0, 0.3302], ["Ga", "2c", 0.5, 0.5, 0]], "relaxed_in": "r²SCAN", "starting_structure": "a calculated one from the Alexandria database", "slab": {"atoms": 24, "thickness_A": 14.1, "surface_cell": {"a": 4.69, "b": 6.69, "gamma": 90.0}}}, "values": {"mean_surface_energy_J_per_m2": 1.72, "work_function_eV": [4.06, 4.31], "mean_tensile_surface_stress_averaged_over_directions_N_per_m": 2.1, "outer_atoms_move_out_from_slab_middle_A": [{"Zr": -0.01, "Zn": 0.03}, {"Zr": -0.07, "Zn": -0.03, "Ga": 0.32}]}, "ground_state": {"method": "r²SCAN", "program": "dft", "energy_above_hull_meV_per_atom": 34, "magnetic_order": "none"}, "notes_on_the_results": {"notes": ["Another cut of this face gives 1.8 J/m²."]}, "run_times": {"this_property": ["The learned potential PET-OMat, first guess at the structure, which DFT may not use (12 atoms): 8 s on 4 vCPUs (AMD EPYC).", "The learned potential PET-OMat, screening and relaxations of candidate slabs, 3 runs (at most 112 atoms): from 38 s (1 face) to 3.5 min (15 faces) on 16 vCPUs, summing to 4.9 min.", "r²SCAN relaxation in a fixed cell, 5 runs (cell with vacuum): from 36 s (24 atoms, 48 k-points, 7 steps) to 3.1 min (48 atoms, 20 k-points, 6 steps) on 16 vCPUs (Intel Xeon), summing to 8.2 min.", "r²SCAN single point, 9 runs: from 45 s (24 atoms, 108 k-points, cell with vacuum) to 2.7 min (48 atoms, 42 k-points, cell with vacuum) on 16 vCPUs (Intel Xeon), summing to 13 min.", "Together these used 7.1 vCPU-hours.", "These runs were for 5 cuts of its faces together."]}}